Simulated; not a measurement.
{"formula": "MgBr6", "space_group": "P-1", "property": "effective masses", "method": {"name": "r²SCAN+rVV10 without spin–orbit coupling or phonons, as the bare bands' conductivity masses, averaged over each edge's carriers at 300 K", "program": "The DFT code and BoltzTraP2 26.3.1", "known_error": "We have no test on bands as narrow as its holes', whose masses depend strongly on the functional, and whose real carriers often hop as small polarons, while in our tests the electrons' masses of 12 semiconductors were 8% off HSE06's."}, "notes": ["A carrier's mass is the harmonic mean over directions.", "The distance to the next band is the least at one k-point, among the states within 0.1 eV of the edge.", "Coordinates of k are in the reciprocal axes of the conventional cell.", "The remaining notes are on the crystal's structure and ground state.", "The gap of a halide in r²SCAN+rVV10 is typically 25 to 35% too narrow, by our tests."], "structure": {"cell": {"a": 3.886, "b": 7.37, "c": 7.807, "alpha": 108.86, "beta": 95.16, "gamma": 97.63}, "sites": [["Mg", "1a", 0, 0, 0], ["Br", "2i", 0.1394, 0.7557, 0.4431], ["Br", "2i", 0.1608, 0.2787, 0.8494], ["Br", "2i", 0.4225, 0.7813, 0.7972]], "relaxed_in": "r²SCAN+rVV10", "starting_structure": "a calculated one from the Open Quantum Materials Database"}, "values": {"electron_mass_mₑ": 0.44, "electron_masses_by_direction_mₑ": {"at 3° from [101]": 0.15, "at 31° from the normal to the bc plane": 8.6, "at 19° from the normal to the ac plane": 16}, "electron_mass_within_layers_mₑ": 0.3, "electron_density_of_states_mass_mₑ": 2.8, "effective_density_of_conduction_states_at_300_K_per_cm3": 1.1e+20, "conduction_bottom_at": "zone-boundary point k = (0.5, −0.5, 0)", "distance_to_the_next_conduction_band_eV": 0.0, "hole_mass_mₑ": 3.7, "hole_masses_by_direction_mₑ": {"at 13° from [1−10]": 2.2, "at 23° from [101]": 4.5, "at 28° from [11−1]": 7.4}, "hole_mass_within_layers_mₑ": 4.3, "hole_density_of_states_mass_mₑ": 6.2, "effective_density_of_valence_states_at_300_K_per_cm3": 3.8e+20, "valence_top_at": "near k = (0.19, −0.17, 0.04)", "distance_to_the_next_valence_band_eV": 0.04}, "ground_state": {"method": "r²SCAN+rVV10", "program": "dft", "energy_above_hull_meV_per_atom": 56, "magnetic_order": "none"}, "run_times": {"this_property": ["r²SCAN+rVV10 single point with band energies, 5 runs (7 atoms, 54 k-points): from 4 s to 10 s (both of those: bands at 320 k-points) on 16 vCPUs, summing to 34 s.", "r²SCAN+rVV10 single point with band energies (7 atoms, 54 k-points, bands at 1 k-point): 7 s on 4 vCPUs (Intel Xeon).", "BoltzTraP2, band interpolation and Boltzmann transport (7 atoms, 6 bands, 680 irreducible k-points): 12 s on 4 vCPUs (Intel Xeon).", "Together these used 10 vCPU-minutes."]}}